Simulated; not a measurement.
{"formula": "BaAu4Sn6", "space_group": "P-6m2", "property": "electric field gradients and quadrupole couplings", "method": {"name": "r²SCAN", "program": "dft", "known_error": "These runs use's own PAW data, which differ from the ground state's."}, "notes": ["The gradients are for atoms at rest. Vzz is the tensor's principal value of largest size. A coupling is the size of eQVzz/h, for the isotope's tabulated quadrupole moment Q (Stone, IAEA, INDC(NDS)-0833, 2021). A site's number counts its element's sites in the structure's order.", "Spin–orbit coupling is left out, which can move the gradients at and beside Au and Sn. In our tests it moved some heavy elements' by next to nothing, and Bi's in Bi₂Se₃ by over half."], "caution": "Some of these results are doubtful; see the notes after them.", "values": {"sites": {"Ba": {"Vzz_1e21_V_per_m2": -2.14, "asymmetry": 0.0, "isotope": "137Ba", "quadrupole_coupling_size_MHz": 12.2, "highest_NQR_line_MHz": 6.1}, "Au1": {"Vzz_1e21_V_per_m2": 1.49, "asymmetry": 0.0, "Vzz_axis": "along c", "isotope": "197Au", "quadrupole_coupling_size_MHz": 19.7, "highest_NQR_line_MHz": 9.86}, "Au2": {"Vzz_1e21_V_per_m2": 11.6, "asymmetry": 0.84, "Vzz_axis": "at right angles to c", "isotope": "197Au", "quadrupole_coupling_size_MHz": 153, "highest_NQR_line_MHz": 85.3}, "Sn1": {"Vzz_1e21_V_per_m2": 4.12, "asymmetry": 0.77}, "Sn2": {"Vzz_1e21_V_per_m2": 3.21, "asymmetry": 0.3}}}, "structure": {"cell": {"a": 8.483, "c": 4.4}, "sites": [["Ba", "1a", 0, 0, 0], ["Au", "1c", "1/3", "2/3", 0], ["Au", "3k", 0.8124, 0.1876, 0.5], ["Sn", "3j", 0.5372, 0.4628, 0], ["Sn", "3k", 0.2001, 0.7999, 0.5]], "relaxed_in": "r²SCAN", "starting_structure": "a calculated one from the Alexandria database"}, "ground_state": {"method": "r²SCAN", "program": "dft", "energy_above_hull_meV_per_atom": 112, "magnetic_order": "none"}, "notes_on_the_results": {"notes": ["By Löwdin's projections in the DFT code, Au1's d orbitals hold 9.57 electrons, and dxy + dx²−y² − (dxz + dyz)/2 − dz² is +0.03, with z along the axis of Vzz; Au2's d orbitals hold 9.65 electrons, and dxy + dx²−y² − (dxz + dyz)/2 − dz² is −0.04, with z along the axis of Vzz. These counts move charge from anions to cations, so they compare only between sites with like neighbours, and to about 0.03 electron. A positive imbalance makes Vzz more positive, but uneven p orbitals, which aren't counted, often outweigh it.", "The gradient at Au1 and Au2 is less sure than the known error says. Those of linear gold(I) were 11 to 38% too small, and those of square-planar gold(III) up to 1.9 mm/s off, most of all where the measured one is near zero.", "At Ba, Sn1 and Sn2, a coarser mesh of k-points may change the gradient by up to a quarter, or by 0.04 × 10²¹ V/m² where it is small.", "Where the asymmetry is near 1, Vzz's sign and axis say little."]}, "run_times": {"this_property": ["r²SCAN single point with electric field gradients (11 atoms, 960 k-points): 44 s on 4 vCPUs (Intel Xeon).", "r²SCAN single point with electric field gradients on a coarser k-mesh as a check (11 atoms, 396 k-points): 34 s on 4 vCPUs (Intel Xeon).", "r²SCAN single point (11 atoms, 396 k-points): 57 s on 4 vCPUs (AMD EPYC).", "Together these used 9.0 vCPU-minutes."]}}